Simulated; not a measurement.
{"formula": "La2(CN2)NI", "space_group": "Cmmm", "property": "effective masses", "method": {"name": "r²SCAN without spin–orbit coupling or phonons, as the bare bands' conductivity masses, averaged over each edge's carriers at 300 K", "program": "The DFT code and BoltzTraP2 26.3.1", "known_error": "In our tests against HSE06 with spin–orbit coupling, r²SCAN's mean masses were 8% off for the electrons of 12 semiconductors and 13% off for the holes of nine, which were mostly too light."}, "notes": ["A carrier's mass is the harmonic mean over directions.", "The distance to the next band is the least at one k-point, among the states within 0.1 eV of the edge.", "Coordinates of k are in the reciprocal axes of the conventional cell.", "The remaining notes are on the crystal's structure and ground state.", "The gap in r²SCAN is typically 20 to 30% too narrow, by our tests."], "values": {"electron_mass_mₑ": 0.9, "electron_masses_by_direction_mₑ": {"along c": 0.76, "along b": 0.85, "along a": 1.2}, "electron_density_of_states_mass_mₑ": 0.85, "effective_density_of_conduction_states_at_300_K_per_cm3": 2e+19, "conduction_bottom_at": "zone-boundary point k = (0, 1, 0)", "distance_to_the_next_conduction_band_eV": 0.86, "hole_mass_mₑ": 1.6, "hole_masses_by_direction_mₑ": {"along c": 0.77, "along b": 2.7, "along a": 4.8}, "hole_density_of_states_mass_mₑ": 1.9, "effective_density_of_valence_states_at_300_K_per_cm3": 6.4e+19, "valence_top_at": "zone-boundary point k = (0, 0, 0.5)", "distance_to_the_next_valence_band_eV": 0.34}, "structure": {"cell": {"a": 9.835, "b": 13.999, "c": 4.022}, "sites": [["La", "4g", 0.2233, 0, 0], ["La", "4j", 0, 0.3662, 0.5], ["C", "4e", 0.25, 0.25, 0], ["N", "4h", 0.3494, 0, 0.5], ["N", "8p", 0.1756, 0.3209, 0], ["I", "4j", 0, 0.1293, 0.5]], "relaxed_in": "r²SCAN", "starting_structure": "a calculated one, made by putting other elements into a structure from the Materials Project or the Crystallography Open Database and relaxing it with the learned potential PET-OMat"}, "ground_state": {"method": "r²SCAN", "program": "dft", "energy_above_hull_meV_per_atom": 0, "magnetic_order": "none"}, "run_times": {"this_property": ["r²SCAN single point with band energies (14 atoms, 40 k-points, bands at 42 k-points): 29 s on 4 vCPUs (Intel Xeon).", "r²SCAN single point with band energies, 4 runs (14 atoms, 40 k-points): from 8 s (bands at 212 k-points) to 15 s (bands at 168 k-points) on 16 vCPUs, summing to 47 s.", "BoltzTraP2, band interpolation and Boltzmann transport (14 atoms, 3 bands, 382 irreducible k-points): 3 s on 4 vCPUs (Intel Xeon).", "Together these used 15 vCPU-minutes."]}}